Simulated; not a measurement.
{"material": "amorphous Ga₀.₆Sc₀.₄O₁.₅ on GaN", "family": "amorphous insulators on GaN and silicon carbide", "design": {"channel": "GaN", "host": "Ga", "guest": "Sc", "share": 0.4, "nitrogen": 0}, "what": "one cell of amorphous Ga₀.₆Sc₀.₄O₁.₅", "formula": "Ga29Sc19O72", "method": "Quenched from the melt with the learned potential PET-MAD, which also gave the vibrations, and relaxed with its cell in r²SCAN (our DFT code). The gap with vibrations is from one snapshot, so its difference from the gap at rest is noisy. A gap is at Γ. It passes over one filled level for every 20 anions, and up to as many empty ones that are spread over fewer than ten atoms. The optical permittivity is from r²SCAN in VASP.", "check_against_measurements": {"summary": "Barriers for holes were compared with 18 photoemission values from three groups, mostly of simple oxides on GaN. A change of insulator within one group's values was 0.63 eV off, against 1.03 eV for predicting no change, but among the metal oxides alone it was hardly better than predicting no change. Barriers for electrons failed the same check (1.6 eV off, no better than no change), and oxynitrides, the interface's own dipole and the other properties are unchecked.", "properties": {"barrier for holes": {"bar": "missed, with an error in a change of 0.63 eV, where 0.5 was allowed and predicting no change gives 1.03", "least_change_taken_as_resolved": "0.65 eV"}}, "failed": {"barrier for electrons": "an error in a change of 1.63 eV, against a bar of 0.50 and 1.60 for predicting no change"}}, "known_limit": "Against 12 measured cases on GaN and SiC, ten of this method's conduction edges were within about 0.8 eV, as often high as low. MgO's was about 3 eV too low, and that of an oxide of Al and Ti 1.5 eV too high. So a change in the barrier for electrons between insulators was no better than predicting none.", "caveats": ["By our own rule, a cell is partly crystallised if its cations' strongest Bragg peak is over half a perfect crystal's. Glassy ones have 0.15 to 0.4 of it, and some lie between.", "The hybrid's gaps of these glasses can miss those of real films by about 2 eV either way. Silica's is 9.9 eV against a measured 8.9 (Afanas'ev and Stesmans, 2000), and MgO's barriers on GaN are 2.3 eV for holes and 0.1 for electrons, against a measured 1.2 and 2.8 (Supardan and colleagues, 2019)."], "quench_ps": 14.7, "partly_crystallised": false, "density_g_cm3": 4.425, "optical_permittivity_zz": 3.646, "gap_ev": {"r2scan": 3.246, "hse06": 4.322, "dielectric_dependent_pbe0": 5.291, "dielectric_dependent_pbe0_with_vibrations": 5.1}, "cations": {"Ga": {"anions_around": 4.31, "median_bond_angstrom": 1.862}, "Sc": {"anions_around": 6.0, "median_bond_angstrom": 2.12}}, "largest_force_left_ev_angstrom": 0.037, "structure_from_learned_potential": {"lattice_angstrom": [[11.493, 0.0, 0.0], [0.0, 11.493, 0.0], [0.0, 0.0, 11.493]], "sites_fractional": [["O", 0.2228, 0.7819, 0.1494], ["O", 0.2153, 0.5606, 0.27], ["O", 0.7654, 0.4185, 0.2803], ["O", 0.384, 0.7961, 0.7663], ["Ga", 0.5795, 0.2518, 0.5894], ["O", 0.2271, 0.399, 0.8316], ["Ga", 0.955, 0.9625, 0.6471], ["O", 0.1284, 0.7649, 0.9251], ["Ga", 0.1369, 0.3135, 0.9324], ["O", 0.7013, 0.8743, 0.5208], ["O", 0.1134, 0.1388, 0.2539], ["O", 0.6302, 0.6741, 0.9558], ["Sc", 0.391, 0.6199, 0.7796], ["O", 0.6125, 0.8692, 0.7282], ["Ga", 0.9407, 0.6814, 0.7077], ["O", 0.9383, 0.952, 0.9632], ["Ga", 0.3662, 0.354, 0.7603], ["Ga", 0.8454, 0.1278, 0.3865], ["Ga", 0.367, 0.6048, 0.2934], ["Ga", 0.4689, 0.9263, 0.7502], ["Sc", 0.988, 0.2291, 0.1449], ["O", 0.7405, 0.4549, 0.8619], ["Sc", 0.4868, 0.5437, 0.5397], ["Ga", 0.6594, 0.3401, 0.3665], ["O", 0.1547, 0.5446, 0.039], ["Ga", 0.4741, 0.3132, 0.1242], ["Sc", 0.5725, 0.0796, 0.3192], ["O", 0.1433, 0.9977, 0.0509], ["Ga", 0.7748, 0.5999, 0.9277], ["O", 0.3115, 0.0115, 0.2398], ["O", 0.0308, 0.8201, 0.6596], ["Ga", 0.8082, 0.9955, 0.8793], ["O", 0.4996, 0.9111, 0.3482], ["O", 0.3585, 0.4581, 0.6399], ["O", 0.3163, 0.7527, 0.3558], ["O", 0.4359, 0.4888, 0.3809], ["Sc", 0.6593, 0.8242, 0.3625], ["Ga", 0.7455, 0.4189, 0.1185], ["O", 0.2656, 0.317, 0.3109], ["O", 0.9071, 0.6621, 0.8617], ["O", 0.8395, 0.3059, 0.068], ["O", 0.793, 0.7116, 0.3627], ["Sc", 0.6644, 0.7324, 0.6227], ["Ga", 0.1824, 0.0194, 0.337], ["O", 0.7233, 0.9866, 0.3251], ["O", 0.347, 0.6511, 0.5621], ["O", 0.0044, 0.2026, 0.9632], ["O", 0.3696, 0.6586, 0.9526], ["O", 0.8305, 0.6817, 0.5981], ["O", 0.8817, 0.1091, 0.2256], ["O", 0.7992, 0.151, 0.8383], ["Ga", 0.203, 0.4322, 0.1719], ["Sc", 0.2028, 0.5432, 0.5962], ["O", 0.8862, 0.4807, 0.4843], ["O", 0.4515, 0.2096, 0.4873], ["O", 0.5255, 0.2813, 0.2788], ["O", 0.5561, 0.7053, 0.4869], ["O", 0.0985, 0.8862, 0.3693], ["O", 0.9375, 0.2615, 0.4149], ["Sc", 0.3827, 0.8497, 0.2136], ["Sc", 0.7687, 0.9963, 0.1563], ["Ga", 0.234, 0.684, 0.0263], ["Sc", 0.8682, 0.3087, 0.8926], ["O", 0.2466, 0.8639, 0.5824], ["Sc", 0.3979, 0.8098, 0.4992], ["O", 0.8889, 0.3184, 0.6945], ["Ga", 0.0608, 0.8611, 0.0426], ["O", 0.463, 0.0408, 0.8654], ["O", 0.1207, 0.3902, 0.5311], ["O", 0.0067, 0.4131, 0.8982], ["O", 0.6068, 0.3911, 0.5081], ["O", 0.3293, 0.1982, 0.7029], ["O", 0.9889, 0.7819, 0.1596], ["O", 0.9641, 0.5886, 0.2928], ["Sc", 0.85, 0.6882, 0.1979], ["O", 0.4387, 0.9878, 0.6011], ["Ga", 0.9753, 0.4116, 0.6004], ["Ga", 0.9231, 0.4235, 0.3373], ["Ga", 0.9048, 0.6381, 0.4516], ["Sc", 0.211, 0.8176, 0.758], ["O", 0.1677, 0.2971, 0.0908], ["O", 0.7177, 0.8151, 0.1652], ["O", 0.2156, 0.6327, 0.7546], ["Ga", 0.5993, 0.4522, 0.79], ["Sc", 0.4793, 0.5568, 0.0403], ["O", 0.8795, 0.0589, 0.5379], ["Ga", 0.4038, 0.3301, 0.3783], ["O", 0.2138, 0.9817, 0.8013], ["Ga", 0.8542, 0.1657, 0.6783], ["O", 0.8197, 0.9314, 0.7307], ["O", 0.4602, 0.4717, 0.8697], ["O", 0.6939, 0.1892, 0.403], ["Ga", 0.3177, 0.0997, 0.8278], ["Sc", 0.1145, 0.7064, 0.2788], ["O", 0.0741, 0.6683, 0.4722], ["Ga", 0.1205, 0.8148, 0.5096], ["O", 0.4827, 0.8922, 0.068], ["O", 0.6837, 0.1379, 0.6361], ["Sc", 0.0747, 0.0604, 0.8946], ["O", 0.4206, 0.1732, 0.0661], ["O", 0.618, 0.0867, 0.1515], ["Sc", 0.2418, 0.1276, 0.1149], ["O", 0.8052, 0.5642, 0.0816], ["Ga", 0.6202, 0.8127, 0.0346], ["O", 0.5352, 0.3157, 0.7306], ["O", 0.2234, 0.1701, 0.9287], ["O", 0.5934, 0.4115, 0.076], ["Ga", 0.6928, 0.9795, 0.6336], ["O", 0.5734, 0.5871, 0.6964], ["Ga", 0.341, 0.1116, 0.5644], ["Ga", 0.5216, 0.0454, 0.0245], ["O", 0.0434, 0.369, 0.249], ["O", 0.6849, 0.9581, 0.9763], ["O", 0.4618, 0.6704, 0.182], ["Sc", 0.1202, 0.2656, 0.3955], ["O", 0.3707, 0.4377, 0.1246], ["O", 0.2123, 0.1129, 0.4699], ["O", 0.0012, 0.0881, 0.73], ["O", 0.0285, 0.5461, 0.6843], ["Sc", 0.0919, 0.5552, 0.8714]]}, "structure_after_r2scan": {"lattice_angstrom": [[11.467, -0.021, 0.056], [-0.021, 11.426, 0.122], [0.056, 0.122, 11.538]], "sites_fractional": [["O", 0.2218, 0.7823, 0.1474], ["O", 0.2141, 0.5606, 0.2683], ["O", 0.7656, 0.4196, 0.2801], ["O", 0.3856, 0.7947, 0.7574], ["Ga", 0.5775, 0.2519, 0.592], ["O", 0.2268, 0.3982, 0.8266], ["Ga", 0.9584, 0.965, 0.648], ["O", 0.1279, 0.7656, 0.9251], ["Ga", 0.1373, 0.3162, 0.9317], ["O", 0.7023, 0.8745, 0.5198], ["O", 0.1138, 0.1406, 0.2542], ["O", 0.6302, 0.6748, 0.9587], ["Sc", 0.391, 0.6174, 0.7815], ["O", 0.6151, 0.8707, 0.7278], ["Ga", 0.94, 0.682, 0.7047], ["O", 0.9382, 0.952, 0.9637], ["Ga", 0.3668, 0.3503, 0.7617], ["Ga", 0.8451, 0.1252, 0.3852], ["Ga", 0.3652, 0.6048, 0.2936], ["Ga", 0.4714, 0.927, 0.749], ["Sc", 0.9891, 0.2312, 0.1455], ["O", 0.7401, 0.4554, 0.8633], ["Sc", 0.4877, 0.5435, 0.5395], ["Ga", 0.6587, 0.3389, 0.3669], ["O", 0.1563, 0.5449, 0.0378], ["Ga", 0.4748, 0.3127, 0.124], ["Sc", 0.5736, 0.0785, 0.3165], ["O", 0.1421, 0.9989, 0.0509], ["Ga", 0.7738, 0.6003, 0.9276], ["O", 0.3105, 0.0127, 0.2395], ["O", 0.0317, 0.8208, 0.6579], ["Ga", 0.8084, 0.9932, 0.879], ["O", 0.4983, 0.9108, 0.3474], ["O", 0.3613, 0.4582, 0.643], ["O", 0.3161, 0.7521, 0.3552], ["O", 0.4348, 0.4892, 0.3824], ["Sc", 0.6579, 0.8227, 0.3639], ["Ga", 0.7466, 0.418, 0.1192], ["O", 0.2656, 0.317, 0.3099], ["O", 0.9067, 0.6623, 0.8589], ["O", 0.8391, 0.3047, 0.0688], ["O", 0.7893, 0.7071, 0.3629], ["Sc", 0.6633, 0.7331, 0.6244], ["Ga", 0.1818, 0.0203, 0.3377], ["O", 0.7238, 0.9851, 0.3232], ["O", 0.3441, 0.6492, 0.5589], ["O", 0.0056, 0.2041, 0.9631], ["O", 0.3714, 0.6609, 0.9516], ["O", 0.8291, 0.68, 0.5976], ["O", 0.8827, 0.108, 0.2254], ["O", 0.8001, 0.1503, 0.8402], ["Ga", 0.2025, 0.4325, 0.1711], ["Sc", 0.205, 0.5398, 0.6015], ["O", 0.8868, 0.4778, 0.4849], ["O", 0.4495, 0.2134, 0.4906], ["O", 0.5251, 0.2804, 0.2789], ["O", 0.5553, 0.7071, 0.4893], ["O", 0.0973, 0.8861, 0.368], ["O", 0.9375, 0.2592, 0.4118], ["Sc", 0.3808, 0.8508, 0.2137], ["Sc", 0.7709, 0.9951, 0.1556], ["Ga", 0.2356, 0.6858, 0.0255], ["Sc", 0.8684, 0.3095, 0.8937], ["O", 0.2453, 0.8649, 0.5783], ["Sc", 0.3973, 0.8102, 0.4983], ["O", 0.8886, 0.3206, 0.6973], ["Ga", 0.0613, 0.8608, 0.0433], ["O", 0.4628, 0.038, 0.8658], ["O", 0.1212, 0.3896, 0.5322], ["O", 0.0061, 0.4166, 0.901], ["O", 0.6077, 0.3908, 0.5078], ["O", 0.3291, 0.1967, 0.7024], ["O", 0.9869, 0.7818, 0.1607], ["O", 0.9636, 0.5883, 0.2933], ["Sc", 0.8476, 0.6858, 0.1983], ["O", 0.4383, 0.9886, 0.6005], ["Ga", 0.9767, 0.4137, 0.6024], ["Ga", 0.9231, 0.4224, 0.338], ["Ga", 0.9023, 0.6366, 0.4518], ["Sc", 0.2124, 0.818, 0.7544], ["O", 0.1679, 0.2981, 0.0892], ["O", 0.7161, 0.8136, 0.1666], ["O", 0.2155, 0.6337, 0.7564], ["Ga", 0.599, 0.4503, 0.7925], ["Sc", 0.4803, 0.5579, 0.0409], ["O", 0.8776, 0.0573, 0.5387], ["Ga", 0.403, 0.3301, 0.3779], ["O", 0.2128, 0.9816, 0.8009], ["Ga", 0.8533, 0.1679, 0.6808], ["O", 0.823, 0.9298, 0.7321], ["O", 0.4606, 0.4697, 0.8733], ["O", 0.6938, 0.1866, 0.4012], ["Ga", 0.3182, 0.0978, 0.8291], ["Sc", 0.1117, 0.7053, 0.2786], ["O", 0.0702, 0.6682, 0.4713], ["Ga", 0.1198, 0.8132, 0.5078], ["O", 0.4827, 0.8935, 0.0697], ["O", 0.6847, 0.1392, 0.6374], ["Sc", 0.0748, 0.0623, 0.8943], ["O", 0.4227, 0.1734, 0.0648], ["O", 0.6205, 0.0873, 0.1494], ["Sc", 0.2417, 0.1284, 0.1136], ["O", 0.8079, 0.5639, 0.0799], ["Ga", 0.6188, 0.812, 0.0377], ["O", 0.5353, 0.3144, 0.733], ["O", 0.225, 0.1709, 0.9283], ["O", 0.5949, 0.4125, 0.0769], ["Ga", 0.6999, 0.9801, 0.6305], ["O", 0.5723, 0.586, 0.6973], ["Ga", 0.339, 0.1114, 0.565], ["Ga", 0.5251, 0.0469, 0.0228], ["O", 0.0445, 0.3709, 0.2482], ["O", 0.6843, 0.958, 0.9768], ["O", 0.4613, 0.6706, 0.1811], ["Sc", 0.12, 0.2654, 0.3961], ["O", 0.3709, 0.4371, 0.1246], ["O", 0.2113, 0.1122, 0.47], ["O", 0.0019, 0.0916, 0.7285], ["O", 0.0289, 0.547, 0.6849], ["Sc", 0.0869, 0.5626, 0.8743]]}, "run_times": ["r²SCAN and HSE06 on the channel's crystal in our DFT code (4 atoms): 11 s on 16 vCPUs (Intel Xeon).", "melt, quench and vibrations of the glass with PET-MAD, 6 runs (120 atoms): 2,672 to 3,173 s each on 4 vCPUs (AMD EPYC).", "r²SCAN relaxation of the glass in our DFT code, 6 runs (120 atoms): 121 to 399 s each on 16 vCPUs (AMD EPYC, Intel Xeon).", "levels of the glass in our DFT code, once with HSE06 and twice with dielectric-dependent PBE0, 6 runs (120 atoms): 369 to 924 s each on 16 vCPUs (AMD EPYC, Intel Xeon).", "melt and quench of the insulator on the channel with PET-MAD, 10 runs (302 atoms): 1,100 to 2,052 s each on 16 vCPUs (AMD EPYC, Intel Xeon).", "r²SCAN relaxation of the stack in our DFT code, 10 runs (392 atoms): 289 to 1,591 s each on 16 vCPUs (AMD EPYC, Intel Xeon)."]}